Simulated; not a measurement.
{"property": "how strain changes a hop's barrier", "host": "bixbyite Sc2O3", "formula": "Sc2O3", "defect": "an interstitial Zr", "symbol": "Zr_i", "method": "Plane-wave PAW DFT, in a supercell of 160 sites with one k-point away from Γ, Gaussian smearing of 0.01 eV and no symmetry, at 0 K and without vibrations, dispersion or spin–orbit coupling. The starts are the lowest form and the highest saddle of the lowest path for long-range travel that a search with elastic bands had found in r²SCAN, without strain and with an older build. r²SCAN relaxed the atoms to 0.005 eV/Å without strain, and to 0.01 at each strain of the series. The saddle, to twice those forces, came from a minimum-mode search that tested its curvature and order once but not its ends, and was mostly followed by relaxations across that mode and our own Newton steps along it. HSE06 and PBEsol each moved the atoms again, without strain. Each method has its own lattice and elastic constants, and its cutoff's middle is 570 eV in r²SCAN, 510 eV in HSE06 and 510 eV in PBEsol. Each relaxed cell was searched for lower electronic states. A strained one starts from the unstrained structure and magnetic order, so another form may come lower under strain. Dipoles come from the stress less the perfect supercell's, averaged over the defect's own symmetry. Charged formation energies have Kumagai and Oba's correction, with r²SCAN's static permittivity and its slope in the strain. Their dipoles take the band edge's own slope, in place of the program's estimated offset. A barrier is a plain difference of energies.", "known_error": "This kind missed its check against measurements. The main methods missed five measured migration volumes, all small, by 93% of their mean size on average. Only one was in a host with a gap, germanium, where r²SCAN has the right sign but over twice the size. No saddle's anisotropy was checked. A migration volume can depend on the supercell's size, mostly in oxides and Ge. In r²SCAN a larger supercell changed 13 of 77 migration volumes by over 10% and 0.5 Å³, with a median of 19% among those. Ten of them were among the 32 in oxides, and two among the five in Ge.", "definitions": "Strain and stress are positive in tension. The conventional cell's a lies along x and its b in the plane of x and y, and tensors are listed as xx, yy, zz, yz, xz and xy. The elastic dipole is minus the formation energy's slope in the strain, with the atoms' chemical potentials fixed. The relaxation volume is that energy's slope in the pressure, where 1 Å³ is 6.24 meV/GPa. It's the crystal's change of volume at a fixed number of sites. An atom's listed neighbours are only its nearest, and may leave out bonds that are over about a tenth longer. A charged defect's values depend on where its electrons go, and have the Fermi level tied to the valence band's top unless they name the conduction band. Where a strain splits either edge, dipoles and slopes take its mean. The barrier is the saddle's energy over the lowest form's, which needn't lie beside it, and leaves out the defect's formation. The migration dipole is the saddle's less the mean over the lowest form's orientations, and a positive migration volume means that pressure raises the barrier. Under biaxial strain the crystal is a film on the named plane with a free face, and under uniaxial stress a bar along the named direction with free sides, both by linear elasticity. Slopes are for the printed orientation under each equivalent plane or direction. The series takes at each sign the one that lowers the energy most, as if the defect could turn, and does so for the form and the saddle separately, so it gives the easiest copy of this hop, which needn't be enough for long-range travel. The barrier's slopes hold only while a strain splits the lowest form's orientations by less than kT.", "notes": ["In its lowest form the added Zr has taken a site of Sc, and the atom between the sites is the Sc that it ousted.", "Another saddle on the path lay within 0.15 eV of this one, and could become the highest under strain.", "This charge needn't be the stable one at a given Fermi level.", "In r²SCAN the search for lower electronic states lowered the saddle by 0.04 eV, and the values are for that lower state.", "At some strains the program doubted the state or energy of the saddle (lower_energy_magnetic_state)."], "host_crystal": {"space_group": "Ia-3", "a_b_c_Å": {"r²SCAN": [9.834, 9.834, 9.834], "HSE06": [9.825, 9.825, 9.825], "PBEsol": [9.788, 9.788, 9.788]}, "volume_per_atom_Å3": {"r²SCAN": 11.89, "HSE06": 11.85, "PBEsol": 11.72}, "bulk_modulus_GPa": {"r²SCAN": 182, "HSE06": 182, "PBEsol": 179}, "elastic_constants_in_r²SCAN_GPa": {"C11": 288, "C12": 129, "C44": 93}, "band_gap_eV": {"r²SCAN": 4.44, "HSE06": 5.71, "PBEsol": 3.86}, "gap_under_pressure_meV_per_GPa": {"r²SCAN": 8.3, "HSE06": 8.1, "PBEsol": 6.1}}, "lowest_form": {"charge": 2, "net_spin_μB": 0, "structure_in_r²SCAN": {"point_group_within_0.1_Å": "3", "in_words": "One Zr has 3 O at 2.05 Å, 3 O at 2.43 Å and 1 Sc at 2.57 Å, and lies 0.58 Å from a site of Sc, which in the perfect crystal has 6 neighbours at a mean 2.12 Å. One Sc lies between the sites, with 6 O at 2.09 to 2.22 Å, 1 Zr at 2.57 Å and 3 Sc at 2.69 Å.", "nearest_atoms_Å": ["Sc 0.74 -0.74 0.74", "Zr -0.74 0.74 -0.74", "O -1.74 1.88 0.63", "O -1.89 -0.63 -1.74", "O 0.63 1.74 -1.89", "O 0.97 1.33 0.88", "O -1.33 -0.88 0.97", "O 0.88 -0.97 -1.33", "O 2.95 -0.56 0.89", "O 0.56 -0.89 2.95", "O 0.89 -2.95 0.56", "Sc -0.55 -2.57 2.22", "Sc 2.57 -2.22 -0.55", "Sc 2.22 0.55 2.57"]}, "Bader_charges_and_volumes_in_r²SCAN": "Zr +1.89 e and 13.6 Å³; Sc +1.76 e and 8.5 Å³; the perfect host's O -1.40 e and 14.1 Å³; the perfect host's Sc +2.10 e and 8.6 Å³", "elastic_dipole_eV": {"r²SCAN": [16.7, 16.7, 16.7, 0.4, -0.4, 0.4], "HSE06": [16.5, 16.5, 16.5, 0.3, -0.3, 0.3], "PBEsol": [16.1, 16.1, 16.1, 0.2, -0.2, 0.2]}, "relaxation_volume_Å3": {"r²SCAN": 14.7, "HSE06": 14.5, "PBEsol": 14.4}, "relaxation_volume_with_the_Fermi_level_at_the_conduction_band_Å3": {"r²SCAN": 17.3, "HSE06": 17.1, "PBEsol": 16.3}}, "saddle": {"charge": 2, "net_spin_μB": 0, "structure_in_r²SCAN": {"point_group_within_0.1_Å": "1", "in_words": "One Zr lies between the sites, with 1 O at 2.02 Å, 4 O at 2.18 to 2.31 Å, 1 O at 2.52 Å, 2 Sc at 2.59 to 2.60 Å and 2 Sc at 2.82 to 2.88 Å. The host's other largest moves are Sc by 0.88 Å, O by 0.45 Å, Sc by 0.38 Å and O by 0.35 Å. The largest moments, in μB, are 0.25 on Sc and -0.14 on Sc.", "nearest_atoms_Å": ["Zr 0.00 0.00 0.00", "O 0.26 1.86 -0.72", "O -2.11 -0.56 0.01", "O -0.29 -0.60 2.11", "O 0.07 -0.41 -2.20", "O 2.18 -0.75 -0.06", "O 0.10 -2.52 -0.09", "Sc -1.84 0.78 1.64", "Sc 1.89 0.79 -1.60", "Sc 1.35 -1.92 1.56", "Sc -1.41 -1.97 -1.55", "O -2.72 2.02 2.91"]}, "Bader_charges_and_volumes_in_r²SCAN": "Zr +1.91 e and 12.1 Å³", "elastic_dipole_eV": {"r²SCAN": [16.0, 17.6, 12.1, -0.5, -3.2, -1.3], "HSE06": [15.8, 17.5, 11.7, -0.8, -3.9, -1.4], "PBEsol": [16.5, 15.4, 13.3, -1.1, -5.0, -2.0]}, "relaxation_volume_Å3": {"r²SCAN": 13.4, "HSE06": 13.2, "PBEsol": 13.5}, "relaxation_volume_with_the_Fermi_level_at_the_conduction_band_Å3": {"r²SCAN": 16.0, "HSE06": 15.8, "PBEsol": 15.4}}, "hop": {"largest_moves_between_its_ends": "Sc by (-0.9, -1.0, 0.7) Å and Zr by (-0.1, 1.3, 0.7) Å", "barrier_eV": {"r²SCAN": 1.69, "HSE06": 1.7, "PBEsol": 1.57}, "migration_dipole_eV": {"r²SCAN": [-0.7, 0.9, -4.6, -0.5, -3.2, -1.3], "HSE06": [-0.7, 1.0, -4.8, -0.8, -3.9, -1.4], "PBEsol": [0.4, -0.6, -2.7, -1.1, -5.0, -2.0]}, "migration_volume_Å3": {"r²SCAN": -1.3, "HSE06": -1.3, "PBEsol": -0.9}, "slopes_of_the_barrier": {"meV_per_%_of_biaxial_strain": {"(0 0 1)": {"r²SCAN": -44, "HSE06": -45, "PBEsol": -24}, "(0 1 0)": {"r²SCAN": 61, "HSE06": 63, "PBEsol": 17}, "(1 0 0)": {"r²SCAN": 31, "HSE06": 33, "PBEsol": 38}}, "meV_per_%_of_strain_under_uniaxial_stress": {"[1 1 0]": {"r²SCAN": -1, "HSE06": 0, "PBEsol": 16}, "[1 -1 0]": {"r²SCAN": -33, "HSE06": -34, "PBEsol": -34}, "[1 0 -1]": {"r²SCAN": -16, "HSE06": -25, "PBEsol": -55}, "[1 0 1]": {"r²SCAN": 62, "HSE06": 73, "PBEsol": 69}, "[0 1 -1]": {"r²SCAN": 5, "HSE06": 2, "PBEsol": 1}, "[0 1 1]": {"r²SCAN": 19, "HSE06": 23, "PBEsol": 27}}}, "classical_rates_with_an_assumed_prefactor_of_1e13_per_s": {"at_400_°C": {"log10_of_hops_per_s": {"r²SCAN": 0.4, "HSE06": 0.3, "PBEsol": 1.2}, "factor_at_1_GPa_of_pressure": {"r²SCAN": 1.1, "HSE06": 1.2, "PBEsol": 1.1}, "range_of_the_methods_in_decades": 0.9}}}, "agreement_of_the_methods": "Each of the defect's volumes and slopes has 3 methods. Of the 13 that aren't close to zero, they differ on the sign of 1 (the uniaxial slope for the barrier on [1 1 0]), and their range is a median 17% of the largest size.", "series_in_r²SCAN": {"hydrostatic_pressure": {"volume_change_%": [-1.5, 0.0, 1.5], "pressure_GPa": [2.83, 0.0, -2.64], "lowest_form": {"mean_distance_from_Zr_to_its_3_nearest_O_Å": [2.042, 2.047, 2.052]}, "saddle": {"mean_distance_from_Zr_to_its_4_nearest_O_Å": [2.156, 2.162, 2.17]}, "barrier_eV": [1.665, 1.686, 1.707]}, "biaxial_strain_on_(0 0 1)_unless_another_is_named": {"strain_%": [-2.0, -1.0, 0.0, 1.0, 2.0], "stress_GPa": [-6.42, -3.11, 0.0, 2.92, 5.64], "volume_change_per_unit_strain": 1.1, "lowest_form": {"mean_distance_from_Zr_to_its_3_nearest_O_Å": [2.04, 2.043, 2.047, 2.051, 2.054]}, "saddle": {"plane": ["(0 1 0)", "(0 1 0)", null, "(0 0 1)", "(0 0 1)"], "mean_distance_from_Zr_to_its_4_nearest_O_Å": [2.151, 2.155, 2.162, 2.162, 2.164]}, "barrier_eV": [1.625, 1.643, 1.686, 1.634, 1.565]}, "uniaxial_stress_along_[1 1 0]_unless_another_is_named": {"strain_%": [-1.0, 0.0, 1.0], "stress_GPa": [-2.34, 0.0, 2.25], "volume_change_per_unit_strain": 0.42, "lowest_form": {"direction": ["[1 -1 0]", null, "[1 1 0]"], "mean_distance_from_Zr_to_its_3_nearest_O_Å": [2.047, 2.047, 2.049]}, "saddle": {"direction": ["[1 0 1]", null, "[1 -1 0]"], "mean_distance_from_Zr_to_its_4_nearest_O_Å": [2.161, 2.162, 2.161]}, "barrier_eV": [1.629, 1.686, 1.658]}}, "run_times": ["r²SCAN relaxation and search for lower states of the perfect supercell, in the DFT code (160 atoms): 311 s on 8 vCPUs (AMD EPYC).", "r²SCAN relaxation and search for lower states, in the DFT code (161 atoms): 829 s on 8 vCPUs (AMD EPYC 9755).", "r²SCAN relaxations and searches for lower states under strain of the perfect supercell, in the DFT code, 6 runs (160 atoms): 551 to 1,122 s each on 8 vCPUs (AMD EPYC).", "r²SCAN relaxations and searches for lower states under strain, in the DFT code (161 atoms): 7,707 s on 8 vCPUs (AMD EPYC 9755).", "r²SCAN saddle search and search for lower states, in the DFT code (161 atoms): 6,116 s on 8 vCPUs (AMD EPYC 9755).", "r²SCAN saddle searches and searches for lower states under strain, in the DFT code (161 atoms): 14,177 s on 8 vCPUs (AMD EPYC 9755).", "HSE06 relaxation and search for lower states of the perfect supercell, in the DFT code (160 atoms): 33 s on one H200.", "HSE06 relaxation and search for lower states, in the DFT code (161 atoms): 48 s on one H100.", "HSE06 saddle search and search for lower states, in the DFT code (161 atoms): 84 s on one H100.", "PBEsol relaxation and search for lower states of the perfect supercell, in the DFT code (160 atoms): 114 s on 8 vCPUs (AMD EPYC).", "PBEsol relaxation and search for lower states, in the DFT code (161 atoms): 177 s on 8 vCPUs (AMD EPYC 9755).", "PBEsol saddle search and search for lower states, in the DFT code (161 atoms): 2,417 s on 8 vCPUs (AMD EPYC 9755)."]}